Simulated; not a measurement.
{"formula": "ZrSiO4", "space_group": "I4_1/amd", "property": "band gap under pressure", "method": {"name": "r²SCAN, from cells of slightly less and more volume with the shape and atoms relaxed, at 0 K", "program": "dft", "known_error": "In our tests of r²SCAN on nine mostly stiff crystals without moments, the gap's dE/d ln V was on average 1.0 eV from the measured one and its dE/dP 7 meV per GPa, though a soft crystal's error per GPa can be many times that."}, "notes": ["The remaining notes are on the crystal's structure and ground state.", "The gap in r²SCAN is typically 20 to 30% too narrow, by our tests."], "structure": {"origin_choice": 2, "cell": {"a": 6.624, "c": 5.988}, "sites": [["Zr", "4a", 0, 0.75, 0.125], ["Si", "4b", 0, 0.25, 0.375], ["O", "16h", 0, 0.066, 0.1959]], "relaxed_in": "r²SCAN", "starting_structure": "a measured one from the Crystallography Open Database"}, "values": {"gap_slope_with_pressure_meV_per_GPa": 27.8, "gap_slope_with_log_volume_eV": -6.21, "least_direct_gap_slope_with_log_volume_eV": -7.71, "hydrostatic_bulk_modulus_GPa": 223}, "measured": ["The measured bulk modulus is 229.3 GPa, at room temperature, from the elastic constants, on natural single crystals (Münchhalfen and Schreuer, American Mineralogist, 2024).", "Crystals usually soften as they warm, so a modulus that is measured at room temperature tends to lie below the true one at 0 K.", "Measured: bulk modulus 234 GPa (zircon, single crystal, 298 K, assumed K' of 4; data considered anomalous, high-pressure X-ray diffraction).", "Measured: bulk modulus 225 GPa (zircon).", "Measured: bulk modulus 224.9 GPa (zircon, single crystal, 300 K, single-crystal X-ray diffraction in diamond-anvil cell)."], "ground_state": {"method": "r²SCAN", "program": "dft", "energy_above_hull_meV_per_atom": 0, "band_gap_eV": 5.24, "magnetic_order": "none"}, "notes_on_the_results": {"notes": ["With 2% less and more volume (steps of 0.02 in ln V), and the shape and atoms relaxed, the pressure changes by +4.70 and −4.24 GPa, which is a bulk modulus of 223 GPa. Each 1% of volume changes a by 0.40% and c by 0.21%.", "The r²SCAN gap changes by +124 meV when squeezed and by −124 meV when stretched, so dE/d ln V is −6.21 eV and dE/dP is 27.8 meV per GPa.", "The least direct gap changes by +155 meV when squeezed and by −153 meV when stretched, so its dE/d ln V is −7.71 eV and its dE/dP is 34.5 meV per GPa."]}, "run_times": {"this_property": ["r²SCAN relaxation in a fixed cell, 5 runs (12 atoms, 7×7×7 k-mesh): from 4 s (1 step) to 51 s (5 steps) on 16 vCPUs (Intel Xeon), summing to 1.7 min.", "r²SCAN single point with band energies, 3 runs (12 atoms, 4×4×4 k-mesh): from 4 s (bands at 38 k-points) to 4 s (bands at 40 k-points) on 4 vCPUs (AMD EPYC), summing to 12 s.", "Together these used 28 vCPU-minutes."]}}